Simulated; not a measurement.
{"fragment": "SiClCH3", "formula": "SiCH3Cl", "face": "NiSi(111)", "about": "Part of a network of reactions for the thermal atomic layer deposition of NiSi on itself. The slab was cut from the crystal at rev-vdW-DF2's lattice (a = 5.156, b = 3.364, c = 5.600 Å), and is 8.2 Å thick, with its lowest 57% of atoms held and Ni and Si outermost. In rev-vdW-DF2 it had the lowest surface energy, by only 1 to 3%, of 39 endings of 9 low-index faces that aren't polar, each in its smallest cell, at chemical potentials midway between those of the film's equilibria with its two neighbouring solids. In rev-vdW-DF2's tests of this slab with Cl, CO and an adatom, a finer k-mesh than the energies' moved an energy of adsorption by up to 0.01 eV (0.8%), a wider cell (where the site was the same) by 0.009 eV (0.7%), and more held layers by 0.03 eV (2.3%), where the percentages are of those energies' mean size.", "method": "Plane-wave PAW DFT. rev-vdW-DF2 made the structures and vibrations, from starts that learned potentials proposed, and r²SCAN+rVV10, optB88-vdW and RPBE are single points on those structures. optB88-vdW is close kin to rev-vdW-DF2, so their agreement shows little, and RPBE has no dispersion, so it binds large fragments too weakly. A star marks what is adsorbed. Each fragment is alone in its cell on a clean face, where a film that grows is crowded and rough. Energies are electronic, with no zero-point energy unless they say so. The slab is Ni42Si48, with its lowest 51 atoms held, in a cell of 1.16 nm² by 25 Å, with a dipole correction. Its k-mesh is 2×2 shifted for structures and 3×3 shifted for energies, which are extrapolated from a Gaussian smearing of 0.2 eV. Each energy had a search for lower electronic states. rev-vdW-DF2's also tested for a magnet, and the other methods have spin only where it found one. Free molecules and solids were relaxed in rev-vdW-DF2 too, in cells and meshes of their own, and each method has one cutoff for them and the slab. Atoms count as bonded within 1.22 times the sum of their covalent radii plus 0.1 Å, and hollows of different stacking aren't told apart. Wavenumbers are with the slab held still, so by the reduced mass the stretch of a bond to one of its atoms is too low, by up to about half where that atom is much the lighter.", "search": "The learned potential PET-MAD relaxed 112 starts, which were made by docking it at random sites. It then tried 64 changes to the lowest. Another learned potential relaxed 144 more starts. DFT relaxed 5 of the proposed structures.", "known_errors": ["Against 9 binding energies of H, O and small molecules on Ru, Rh and Ir, derived from measurements, the mean absolute error was 0.33 eV (29% of the mean size) in rev-vdW-DF2, 0.49 (43%) in r²SCAN+rVV10, 0.33 (29%) in optB88-vdW and 0.29 (25%) in RPBE. In rev-vdW-DF2, all of them were too strong. RPBE's error is mostly that of NH₃ and two alkanes, which it binds too weakly or not at all. In rev-vdW-DF2, 7 differences between them of over 0.2 eV (0.61 on average) were 25% off, and 100% had the right sign. So rev-vdW-DF2 missed our pass mark (0.2 eV and 25%, with differences under 50% off and 85% right in sign). Trends between faces are barely tested. No measured case had a halogen, a precursor or a large ligand, or was on Mo or a compound.", "A random 75 early fragments were searched again, about three times as hard and from another seed. In rev-vdW-DF2 that found a state over 0.1 eV lower (3% of a mean formation energy) in 6 of them, by at most 0.8 eV. The larger ones among them had had about 50 to 65 starts on PET-MAD, where later ones have 112."], "first_starts_that_became_something_else_on_PET-MAD": {"SiCH3* + Cl*": 16}, "formation_energy_eV": {"reaction": "CH4(g) + SiH4(g) + HCl(g) → SiClCH3* + 3 H2(g)", "rev-vdW-DF2": -1.59, "r²SCAN+rVV10": -1.68, "optB88-vdW": -1.61, "RPBE": -0.85, "range": "0.83 eV, 58% of their mean size (0.09 eV without RPBE)", "signs": "agree"}, "in_rev-vdW-DF2": {"bonded": "Si to 2 Si", "bonds_to_the_slab_Å": {"Si5–Si(s)": [2.37, 2.42]}, "own_bonds_Å": {"C1–H2": 1.1, "C1–H3": 1.1, "C1–H4": 1.1, "C1–Si5": 1.88, "Si5–Cl6": 2.1}, "bader_charge_e": 0.0, "bader_charges_e": {"C1": -0.72, "H2": 0.03, "H3": 0.03, "H4": 0.03, "Si5": 1.38, "Cl6": -0.75}, "work_function_eV": {"clean": 4.92, "with_it": 4.75}, "largest_move_of_a_slab_atom_Å": 0.22, "wavenumbers_cm-1": "46 70 97 125 144 168 257 281 467 682 738 772 1221 1391 1395 2942 3020 3033", "poses_and_their_eV_above_it_on_the_structures_mesh": [["Si to 2 Si", 0.0], ["Si to 2 Si", 0.03], ["Si to 1 Ni and 1 Si", 0.22], ["Si to 1 Ni and 2 Si", 0.29], ["Si to 2 Si; Cl to 1 Si", 0.3]], "structure_Å": "C1 0.00 0.00 3.16; H2 0.28 -1.00 2.81; H3 0.76 0.36 3.87; H4 -0.97 -0.06 3.68; Si5 -0.14 1.20 1.72; Cl6 -0.53 3.06 2.61; Si(s) -1.60 0.60 -0.12; Si(s) 1.51 1.39 0.02"}, "run_times": ["a search for a fragment's poses with the learned potential PET-MAD (96 atoms): 545 s on 16 vCPUs (AMD EPYC).", "relaxations with a learned potential, and not DFT (96 atoms): 21 s on one shared H100.", "rev-vdW-DF2 relaxation of a slab, 6 runs (90 to 96 atoms): 40 to 203 s each on 16 vCPUs (AMD EPYC, Intel Xeon).", "rev-vdW-DF2 single point on a slab, with a search for lower electronic states, 3 runs (90 to 96 atoms): 27 to 353 s each on 16 vCPUs (AMD EPYC).", "r²SCAN+rVV10 single point on a slab, with a search for lower electronic states, 2 runs (90 to 96 atoms): 126 to 148 s each on 16 vCPUs (AMD EPYC).", "optB88-vdW single point on a slab, with a search for lower electronic states, 2 runs (90 to 96 atoms): 44 to 52 s each on 16 vCPUs (AMD EPYC).", "RPBE single point on a slab, with a search for lower electronic states, 2 runs (90 to 96 atoms): 29 to 36 s each on 16 vCPUs (AMD EPYC).", "rev-vdW-DF2 force constants of an adsorbate by finite differences in the DFT code (96 atoms): 703 s on 16 vCPUs (AMD EPYC)."]}